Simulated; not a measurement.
{"formula": "Ni(BF4)2", "space_group": "C2/c", "property": "lattice thermal conductivity", "of": {"temperature_K": 300}, "method": {"name": "the phonons' Boltzmann equation with three-phonon, four-phonon and isotope scattering but none by spins, and wave-like tunnelling between branches, on forces from r²SCAN+U+rVV10", "program": "The DFT code, phono3py 4.13 and FourPhonon 1.3, with our own scripts for the force constants", "known_error": "Our test against measurement left out runs that failed such a check."}, "notes": ["The crystal is taken as perfectly ordered, and any mixing of its elements on one kind of site, as in a solid solution, would usually lower the conductivity, and greatly if their masses differ widely.", "The forces are those of the ferromagnetic state that was calculated, at 0 K. Heat that the spins carry is left out, and so is their scattering of phonons. That scattering would lower the lattice's part, above all where the spins are disordered. In our test at 300 K, MnF₂, MnO and MnTe, and NiO and Fe₂O₃ with a U, came out at 0.7 to 1.4 times their measured conductivities, but Cr₂O₃ at 3.4 times.", "An element's sites are numbered in the order in which the structure lists them.", "Wavevectors q are in the reciprocal axes of the conventional cell.", "The remaining notes are on the crystal's structure and ground state.", "In our tests on five chlorides and bromides, the gap in r²SCAN with a U was up to 1.5 eV too narrow. We have tested no fluoride, whose gap may be several eV too narrow.", "r²SCAN+U+rVV10 can choose the wrong magnetic order, or give one to a crystal that really has none."], "caution": "Some of these results are doubtful; see the notes after them.", "structure": {"cell": {"a": 11.914, "b": 6.277, "c": 8.919, "beta": 130.27}, "sites": [["Ni", "4e", 0, 0.0021, 0.25], ["B", "8f", 0.0944, 0.2526, 0.543], ["F", "8f", 0.051, 0.2352, 0.1449], ["F", "8f", 0.0852, 0.2235, 0.6928], ["F", "8f", 0.1658, 0.0712, 0.5392], ["F", "8f", 0.1591, 0.4375, 0.5639]], "relaxed_in": "r²SCAN+U+rVV10 (U = 2.4 eV on Ni)", "starting_structure": "a calculated one from the Alexandria database"}, "values": {"conductivity_W_per_m_K": null}, "ground_state": {"method": "r²SCAN+U+rVV10", "program": "dft", "energy_above_hull_meV_per_atom": 18, "magnetic_order": "ferromagnetic", "kind_of_order_is_decided_in_this_method": false}, "notes_on_the_results": {"notes": ["The conductivity isn't settled, since much of the heat would pass by tunnelling between modes, which this method overestimates in a crystal of weakly bound layers, chains or molecules.", "The solution itself came to 0.92 W/(m K), as a mean over directions. That and the figures below may be far off, and count as no values. The force constants were fitted to the forces in 70 randomly displaced supercells, with Born charges found by perturbation theory with PBEsol+U, on the crystal as relaxed in that, with a U of 6.2 eV on Ni.", "By direction, the solution came to 1.03 W/(m K) along a, 0.63 along b and 1.58 along c, and its principal values are 0.55, 0.63 and 1.59. The lowest lies 3° from the normal to b and c. The lowest isn't settled, since much of it is tunnelling between modes, which this method overestimates across weakly bound layers or chains. The middle principal value, 0.63, may be too high, since 43% of it is tunnelling between modes, which this method overestimates across weakly bound chains or molecules.", "The heat capacity is 2.44 MJ/(m³ K). In displacements as large as classical thermal motion's, the cubic forces are 15% of the harmonic ones. The strongest bonds set that figure, which says little of a loosely held atom. Over all the modes, most of which carry little heat, the phonons' widths are on average 6.1% of their frequencies, and would be 2.9% without four-phonon scattering. Four-phonon collisions make 31% of the scattering of those that carry the heat.", "Half of the heat is carried by phonons below 42 cm⁻¹, and nine tenths below 301, in a spectrum that reaches 1327 and whose widest gap runs from 592 to 753. Half is carried by free paths of over 4.1 nm, in modes that hold 1.5% of the heat capacity. Half is carried by phonons that are faster than 1.8 km/s, and half by those that live longer than 2.1 ps. These medians follow whichever modes still carry the heat, so more scattering can raise them.", "By frequency, in steps of 100 cm⁻¹ from zero, the shares of the heat are 75, 5, 10, 4, 1 and 1%, with 5% above 600. By branch, counted from the lowest at each wavevector, the first 6 carry 19, 26, 19, 4, 2 and 2%, and the other 60 together 27%.", "These are the 8 modes with the largest shares of the heat on this mesh of 350 wavevectors, each with its number of equivalent wavevectors, its frequency, speed and lifetime, and their joint share: branch 2 at q = (1/5, 0, 0), ×2, 16 cm⁻¹, 2.7 km/s, 15 ps, 3.0%; branch 1 at q = (1/5, 0, −1/5), ×2, 15 cm⁻¹, 2.3 km/s, 19 ps, 2.8%; branch 3 at q = (1/5, 0, −1/5), ×2, 36 cm⁻¹, 4.6 km/s, 4.3 ps, 2.5%; branch 2 at q = (1/5, 1/7, 0), ×4, 22 cm⁻¹, 2.4 km/s, 8.7 ps, 2.3%; branch 2 at q = (0, 1/7, 0), ×2, 14 cm⁻¹, 1.9 km/s, 20 ps, 2.0%; branch 3 at q = (0, 0, 1/5), ×2, 33 cm⁻¹, 3.5 km/s, 5.6 ps, 1.8%; branch 2 at q = (1/5, 0, −1/5), ×2, 15 cm⁻¹, 2.1 km/s, 12 ps, 1.5%; branch 3 at q = (1/5, 0, 0), ×2, 20 cm⁻¹, 2.7 km/s, 7.4 ps, 1.5%. The modes nearest Γ also stand for the longer waves that the mesh misses, so their shares, and those of the lowest frequencies, depend on the mesh. The four-phonon rates are sampled at random, so the lifetime and share of a mode that is scattered mostly that way can be far off.", "It would be 40% higher without four-phonon scattering, 2% higher with one isotope of each element, and the same by relaxation times, which treat every collision as resisting the flow. Tunnelling between modes gives 33% of it, or 0.31 W/(m K), which is left out of the shares of the heat above. Our own correction for the longest sound waves, which phono3py's mesh samples poorly, gives 9% of the conductivity. In grains of 100 nm, whose walls scatter every phonon, it is 0.87 W/(m K), or 95% as much. That includes 0.31 W/(m K) of tunnelling, which was calculated again with the walls' scattering added to the modes' widths. Of the heat in those grains, tunnelling aside, half is carried below 46 cm⁻¹ and nine tenths below 307, and the lowest three branches carry 61%. Tunnelling isn't calculated again for the mean values without four-phonon scattering and with one isotope of each element, but is held at 0.31 W/(m K).", "By the fitted force constants, the lowest optical mode at Γ is 69 cm⁻¹, with 53% of its kinetic energy on F (19% on F4 and 14% on F3) and 44% on Ni; and the lowest mode of the waves that double the cell, at the zone-boundary point q = (1, 0, 0), is 37 cm⁻¹, moving the atoms mostly along b, with 65% of its kinetic energy on F (17% on F3 and 17% on F4) and 26% on Ni. Under 40 cm⁻¹ the fit can be off by tens of cm⁻¹, and can hide a weak instability. A mode can be low because its atoms are heavy, so these shares needn't show which atom is held most loosely.", "At 300 K its phonons are strongly damped. Heat then also shifts their frequencies, which is left out, and can change the value by a third or more. The widths and the four-phonon share may be too high, and the conductivity too low, since the crystal has stiff bonds, with phonons up to 1327 cm⁻¹, and where such bonds swing, as in a molecular ion, this method can overstate four-phonon scattering.", "A separate calculation of its harmonic spectrum, by frozen waves, found no imaginary mode at its own wavevectors.", "The remaining notes are on the crystal's structure and ground state.", "The magnetic order is undecided, since the lowest states are too close to rank with confidence.", "The gap depends on the order: in r²SCAN+U+rVV10 and on the same k-points, another state, with opposed spins and no net moment, has a gap that is 0.08 eV wider."]}, "run_times": {"this_property": ["Drawing of randomly displaced supercells: 3 s on 4 vCPUs (AMD EPYC).", "r²SCAN+U+rVV10 single point, 74 runs (spin-polarised): from 10 s (66 atoms, 4 k-points) to 99 s (88 atoms, 2×2×2 k-mesh) on 16 vCPUs, summing to 34 min.", "PBEsol+U single point (22 atoms, 45 k-points, spin-polarised): 12 s on 4 vCPUs (AMD EPYC).", "PBEsol+U relaxation, 3 runs (22 atoms, spin-polarised): from 9 s (36 k-points, 2 steps) to 22 s (45 k-points, 12 steps) on 16 vCPUs (AMD EPYC), summing to 46 s.", "PBEsol+U single point with band energies, 2 runs (22 atoms, 120 k-points, spin-polarised): 16 s (bands at 58 k-points) and 22 s (bands at 77 k-points) on 16 vCPUs (AMD EPYC).", "PBEsol+U DFPT permittivity and Born charges with their ground state (22 atoms, 36 k-points, further k-points of its own for the field's response, spin-polarised): 54 s on 16 vCPUs (AMD EPYC).", "phono3py and FourPhonon, phonon Boltzmann transport with three-phonon scattering and randomly sampled four-phonon processes, after a fit of force constants to given forces (22 atoms, 350 three-phonon q-points): 7.5 min on 16 vCPUs (AMD EPYC).", "Together these used 12 vCPU-hours."]}}